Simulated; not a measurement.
{"formula": "Hf3Zr3CrBi2", "space_group": "P-62m", "property": "magnetic ground state among collinear orders", "method": {"name": "r²SCAN", "program": "dft", "known_error": "On metals of V to Ni other than oxides and halides in our tests, it told rightly whether a magnet has a net moment or is an antiferromagnet in 82 of 96, made strong magnets' net moments 14% too large on average, and gave moments to 13 of 22 that have no magnetic order. Its competing phases and elements may have used any of our builds. Put on one zero, their energies agreed within 0.13 meV per atom in nine of ten, but about one magnetic run in fifty ended in another state."}, "notes": ["The moments are spins alone, and a site's is that within a sphere whose radius is about 0.4 of its atom's shortest bond.", "The values with spin–orbit coupling rest on a further run, with no atom moved and the spins started along c. All the others leave it out.", "The polarisation is averaged over about 0.1 eV.", "Moments that are too large can reverse the polarisation's sign, as they do in iron.", "r²SCAN puts the magnetic metals Cr, Fe and Co too low in energy beside many of their compounds, so one that has been made can seem unstable, most of all where that element is among its competing phases.", "In our tests r²SCAN made most magnetic metals' net moments too large, a few by over half. A weak moment can be several times too large, and even a large one may not be real."], "caution": "Some of these results are doubtful; see the notes after them.", "structure": {"cell": {"a": 7.856, "c": 3.764}, "sites": [["Hf", "3f", 0.387, 0, 0], ["Zr", "3g", 0.7585, 0, 0.5], ["Cr", "1a", 0, 0, 0], ["Bi", "2d", "1/3", "2/3", 0.5]], "relaxed_in": "r²SCAN", "starting_structure": "a calculated one from the Open Quantum Materials Database"}, "values": {"magnetic_order": "ferromagnetic", "kind_of_order_is_decided_in_this_method": false, "net_moment_μB_per_formula_unit": 2.59, "magnetisation_T": 0.15, "site_moments_μB": {"Cr": 2.56}, "spin_polarisation_at_fermi_level_percent": 20, "with_spin_orbit": {"sizes_of_spin_moments_μB": {"Cr": 2.53}, "net_spin_moment_μB_per_formula_unit": 2.64}, "without_it_on_the_same_k_points": {"sizes_of_spin_moments_μB": {"Cr": 2.54}, "net_spin_moment_μB_per_formula_unit": 2.63}, "list_of_orders": [{"order": "parallel spins", "energy_meV_per_magnetic_atom": 0}, {"order": "spins opposed in none of the Cr–Cr pairs at 3.76 Å and 2/3 at 7.86 Å", "energy_meV_per_magnetic_atom": 3.0}, {"order": "spins opposed in half of the Cr–Cr pairs at 3.76 Å and 2/3 at 7.86 Å", "energy_meV_per_magnetic_atom": 42}, {"order": "spins opposed in all of the Cr–Cr pairs at 3.76 Å and 2/3 at 7.86 Å", "energy_meV_per_magnetic_atom": 92}]}, "ground_state": {"method": "r²SCAN", "program": "dft", "energy_above_hull_meV_per_atom": 83}, "notes_on_the_results": {"notes": ["By their coarse meshes of k-points, the list's energies can be several meV off.", "The magnetic order is undecided, since the lowest states are too close to rank with confidence. One of them has opposed spins and no net moment, and the values are for another.", "This is the lowest state found from six collinear starts. The list's distances and energies, per Cr, are from rougher runs with fewer k-points, on the structure relaxed from parallel spins. With the two compared states relaxed and with the full k-points, the best other state lies 1.9 meV per Cr higher. The list leaves out further states, from +100 up."]}}